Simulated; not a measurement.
{"formula": "Sc4Pd2In5", "space_group": "P2/m", "property": "Bader charges", "method": {"name": "r²SCAN, with Bader's analysis of the density", "program": "our DFT code", "known_error": "In our tests on over 100 crystals, our DFT code's and VASP's mean charges of an element differed by 0.01 e in the median, and by about 0.3 e at most, in perchlorates, where our DFT code's match a calculation with all the electrons."}, "notes": ["Sites are numbered by element in the order of the structure's list, and are given only where an element's atoms differ by 0.05 e or more.", "A Bader charge is not an oxidation state: in a salt it's usually smaller, and in an alloy it also counts how the atoms share the space.", "Our own script averages the atoms' charges, and gives any maximum of the density on a bond between two like atoms of a non-metal or metalloid to those atoms.", "Electrons between the atoms, as in an electride, count as an atom's unless the density has a maximum there."], "structure": {"cell": {"a": 7.552, "b": 3.324, "c": 9.376, "beta": 94.34}, "sites": [["Sc", "2m", 0.281, 0, 0.5663], ["Sc", "2m", 0.3099, 0, 0.1448], ["Pd", "2n", 0.4226, 0.5, 0.3625], ["In", "1b", 0, 0.5, 0], ["In", "2n", 0.0416, 0.5, 0.3301], ["In", "2n", 0.3434, 0.5, 0.8593]], "relaxed_in": "r²SCAN", "starting_structure": "a calculated one from the Open Quantum Materials Database"}, "values": {"mean_charges_e": {"Sc": 1.51, "Pd": -1.46, "In": -0.62}, "charges_of_unlike_sites_e": {"Sc1": 1.53, "Sc2": 1.48}, "mean_basin_volumes_Å3": {"Sc": 12.1, "Pd": 23.4, "In": 27.9}}, "ground_state": {"method": "r²SCAN", "program": "our DFT code", "energy_above_hull_meV_per_atom": 34, "magnetic_order": "none"}, "run_times": {"this_property": ["Our DFT code, r²SCAN single point with Bader charges (11 atoms, 360 k-points): 18 s on 16 vCPUs (AMD EPYC)."]}}